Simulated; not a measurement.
{"formula": "BaSr3Ir", "space_group": "Cmc2_1", "property": "Bader charges", "method": {"name": "r²SCAN+rVV10, with Bader's analysis of the density", "program": "our DFT code", "known_error": "In our tests on over 100 crystals, our DFT code's and VASP's mean charges of an element differed by 0.01 e in the median, and by about 0.3 e at most, in perchlorates, where our DFT code's match a calculation with all the electrons."}, "notes": ["Sites are numbered by element in the order of the structure's list, and are given only where an element's atoms differ by 0.05 e or more.", "A Bader charge is not an oxidation state: in a salt it's usually smaller, and in an alloy it also counts how the atoms share the space.", "Our own script averages the atoms' charges, and gives any maximum of the density on a bond between two like atoms of a non-metal or metalloid to those atoms.", "The values leave out spin–orbit coupling."], "caution": "Some of these results are doubtful; see the notes after them.", "values": {"mean_charges_e": null}, "structure": {"cell": {"a": 8.526, "b": 15.024, "c": 7.113}, "sites": [["Ba", "4a", 0, 0.0872, 0], ["Sr", "4a", 0, 0.4101, 0.4315], ["Sr", "8b", 0.2462, 0.3248, 0.9637], ["Ir", "4a", 0, 0.244, 0.2102]], "relaxed_in": "r²SCAN+rVV10", "starting_structure": "a calculated one from the Open Quantum Materials Database"}, "ground_state": {"method": "r²SCAN+rVV10", "program": "our DFT code", "energy_above_hull_meV_per_atom": 14, "magnetic_order": "ferromagnetic", "kind_of_order_is_decided_in_this_method": false}, "notes_on_the_results": {"notes": ["A run for this analysis departs from the ground state's: a moment differs by 0.29 μB. So one of the two isn't converged, or they are in different states. For that reason its figures, which follow, don't count as the crystal's values.", "Bader charges, in e, as each element's mean: Ba +0.64, Sr +0.71 and Ir −2.76.", "Where an element's atoms differ, their charges by site are: Sr1 +0.36 and Sr2 +0.89.", "The atoms' regions have mean volumes, in Å³, of: Ba 46.7, Sr 40.7 and Ir 58.9.", "The remaining notes are on the crystal's structure and ground state.", "The magnetic order is undecided, since no order with opposed spins was tried. DFT often gives a metal weak moments that the real one lacks, so this one's may not be real."]}, "run_times": {"this_property": ["Our DFT code, r²SCAN+rVV10 single point with Bader charges (10 atoms, 192 k-points, spin-polarised): 99 s on 16 vCPUs (AMD EPYC)."]}}